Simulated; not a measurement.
{"material": "amorphous SiO₂/largely crystalline HfO₂ with an oxide layer of 75% Tc and 25% B", "family": "dipole layers between amorphous silica and largely crystalline hafnia", "design": {"dopant": "B", "codopant": "Tc", "share": 75}, "added_cations_1e14_per_cm2": {"B": 1.81, "Tc": 5.44}, "method": "Learned potentials made this structure. NEP89 quenched the two films, and PET-MAD relaxed them, and then, with every mass set to 25 u, melted the middle of the stack at 5000 K, held it at 3200 K for 4.5 ps, cooled it to 1400 K in 9 ps and then to 100 K, and relaxed it. r²SCAN at 500 eV (PAW, Γ point, dipole correction) then relaxed it for up to 12 steps, towards 0.12 eV/Å. Atoms tagged 0 stayed where the potentials put them, and those tagged 2 moved as one body. The undoped stacks' and crystalline oxides' values were calculated beforehand in the DFT code, with the same PAW files. A threshold shift is the vacuum step of a blank, which is the same stack with a layer of HfO₂, less this stack's. In trials with Tc alone, no chain of bonds joined the silica to the hafnia in 8 of 11 cells. The shift of such a cell is that of two separate faces with the oxide between them, and not of a bonded gate stack.", "check_against_measurements": "This method missed its check: for six elements, differences between mean shifts were 0.32 V off, where 0.25 was allowed and predicting no change gives 0.44. That supports a large change's direction, and not its size. The other quantities are unchecked. No measured shift was compared for B. No measured shift was compared for Tc.", "limits": "There is no silicon channel, gate metal or fixed charge, and the layer was put at the interface by hand. The potentials have no explicit long-range electrostatics. PET-MAD's energies favour large dipoles more than r²SCAN's do, so it probably exaggerates differences between layers. The slab's free faces can set its gap. The melt's height is fixed by an assumed volume for each oxide, which the added thickness mostly repeats.", "note": "This is one small glass. Its step scatters from glass to glass by 0.6 to 1.2 V, depending on the layer, so only the mean of many is a prediction. A state's shares are as the DFT code divides it among the atoms, and another division would give other shares.", "zero_of_the_shifts": "The blank only adds HfO₂ to HfO₂, which should shift nothing, yet its vacuum step lies 0.26 ± 0.05 V from that of the stack with no layer, for an unknown cause. So the zero of these shifts is unsure by about that much, and those from the blank were mostly more negative than the measured ones.", "r2SCAN": {"vacuum_step_hafnia_less_silica_eV": -1.056, "slab_gap_eV": 1.182, "highest_filled_state_shares": {"Si": 0.0, "O": 0.94, "Hf": 0.06, "Tc": 0.0, "B": 0.0}, "lowest_empty_state_shares": {"Si": 0.0, "O": 0.47, "Hf": 0.03, "Tc": 0.5, "B": 0.0}, "threshold_shift_V": -0.104, "largest_force_left_eV_per_angstrom": 0.344, "dopants": {"B": {"effective_coordination_number": 2.48, "oxygen_bond_angstrom": 1.311, "share_of_its_oxygens_on_Si": 0.0, "share_of_its_oxygens_on_Hf": 0.6}, "Tc": {"effective_coordination_number": 3.97, "oxygen_bond_angstrom": 1.729, "share_of_its_oxygens_on_Si": 0.08, "share_of_its_oxygens_on_Hf": 0.38}}, "Si_O_Si_bridges": 47, "oxygens_on_one_Si": 2, "O_O_bonds": 0}, "structure_from_the_learned_potentials": {"cell_angstrom": [10.5, 10.5, 32.0], "elements": "Si Si O O Si O Si O Si Si O O O O O O Si O O Si O O Si O O O O O Si O O O O Si O O Si Si O O Si O Si Si O O Si Si O O O O O O Si O O O O O O O Si O O Si O Si Si O O Si O O O O O O Hf O Hf O O O Hf O O O O O O O Hf O O Hf O O O Hf O Hf Hf Hf Hf O Hf O Hf Hf O Hf O O O O O Hf O O Hf Hf O O Hf Hf O O O O O O O O O Hf Hf O O O Hf O Hf Hf O O O O O O Tc O O O O O O O O O B Tc O Tc O O B O O O Tc O Tc O Tc O", "tags": "01010000111000011101111001001111111001100001110001010110001110011110111022211112211121111122122211112122122121122121211221212111121112221121111211111111111111111111111111111111", "positions_angstrom": [[4.026, 0.804, 6.238], [8.05, 3.71, 12.032], [7.85, 9.579, 5.392], [7.723, 6.613, 10.06], [6.425, 9.243, 6.149], [7.815, 1.216, 8.606], [9.622, 6.257, 6.067], [5.628, 2.714, 8.885], [4.808, 7.888, 10.947], [2.788, 2.537, 10.718], [1.31, 5.473, 11.721], [0.784, 2.546, 5.547], [5.471, 4.987, 5.598], [0.204, 5.222, 5.366], [9.85, 6.064, 7.686], [5.396, 7.713, 9.43], [6.859, 2.013, 9.672], [1.838, 9.938, 9.646], [6.724, 6.075, 7.659], [6.388, 6.448, 9.165], [10.42, 4.368, 9.809], [3.608, 3.856, 10.311], [0.451, 4.149, 11.343], [9.876, 7.841, 5.72], [8.093, 5.905, 5.557], [4.537, 9.445, 11.311], [2.8, 4.302, 5.486], [1.184, 4.244, 7.56], [7.464, 6.747, 11.669], [6.159, 0.906, 10.616], [1.546, 6.307, 9.239], [2.227, 1.989, 9.315], [7.455, 2.62, 13.079], [4.731, 4.035, 9.166], [5.644, 5.172, 9.804], [3.598, 0.368, 7.771], [8.024, 10.09, 8.515], [1.905, 6.664, 10.795], [5.952, 7.302, 11.951], [4.524, 2.376, 6.082], [1.084, 0.961, 5.85], [5.212, 10.276, 5.765], [9.383, 9.387, 5.962], [8.629, 9.462, 11.512], [9.651, 3.824, 12.208], [3.733, 1.471, 11.444], [1.238, 4.073, 5.948], [2.177, 0.593, 8.56], [4.113, 4.438, 7.739], [5.582, 0.684, 13.126], [6.049, 7.687, 5.751], [3.46, 7.002, 11.015], [2.629, 0.649, 5.369], [8.013, 9.471, 10.007], [7.139, 1.063, 13.454], [6.734, 9.429, 7.752], [9.28, 9.691, 7.567], [1.032, 0.646, 7.438], [7.665, 3.12, 10.549], [1.482, 2.909, 11.583], [1.084, 7.978, 11.214], [10.432, 10.447, 5.268], [4.257, 4.004, 6.181], [8.002, 10.5, 12.574], [7.564, 5.252, 12.306], [1.126, 9.556, 11.044], [10.112, 10.04, 11.231], [0.467, 5.274, 8.58], [4.98, 0.471, 11.634], [8.494, 7.943, 12.115], [10.348, 1.58, 13.528], [6.55, 6.152, 6.064], [5.439, 9.723, 25.92], [7.904, 8.304, 24.577], [2.889, 9.847, 26.033], [1.207, 8.42, 20.204], [7.287, 2.851, 18.771], [0.124, 1.152, 23.993], [2.545, 6.629, 20.48], [10.412, 9.874, 26.076], [9.74, 1.3, 25.723], [1.2, 4.794, 14.668], [0.113, 8.172, 23.979], [3.777, 8.247, 20.355], [9.507, 4.637, 25.59], [3.897, 6.571, 22.135], [9.035, 1.389, 20.136], [6.788, 3.871, 21.325], [1.313, 1.111, 20.349], [0.143, 4.737, 23.877], [3.0, 6.504, 25.96], [7.928, 4.452, 24.406], [2.617, 10.002, 20.673], [0.504, 2.963, 25.869], [8.373, 6.33, 26.051], [6.66, 9.908, 24.35], [9.271, 3.04, 21.955], [4.237, 2.997, 22.209], [5.365, 4.788, 23.965], [10.243, 4.965, 21.718], [5.468, 1.248, 24.114], [5.172, 8.156, 21.894], [4.144, 8.186, 25.471], [1.833, 2.959, 24.344], [10.272, 7.612, 18.651], [2.656, 8.213, 24.057], [1.545, 9.91, 24.426], [2.738, 6.52, 18.444], [4.195, 1.0, 25.724], [10.452, 1.318, 21.81], [6.424, 6.517, 22.433], [9.566, 7.979, 25.628], [0.313, 6.39, 25.932], [5.343, 8.298, 23.897], [2.734, 4.751, 24.116], [8.972, 4.403, 19.864], [5.721, 1.69, 26.732], [5.05, 4.94, 21.949], [4.037, 9.962, 22.176], [8.591, 2.91, 26.432], [6.87, 6.278, 24.533], [5.084, 1.183, 21.996], [7.979, 0.82, 25.002], [3.385, 5.72, 16.318], [4.263, 4.887, 25.625], [2.618, 2.874, 20.746], [9.204, 6.601, 22.014], [1.307, 9.908, 22.335], [1.282, 6.463, 22.207], [3.42, 2.964, 25.794], [0.886, 3.803, 20.23], [6.439, 8.52, 20.151], [9.185, 0.64, 16.802], [5.492, 6.716, 25.907], [2.674, 1.095, 24.202], [1.627, 6.414, 24.362], [0.235, 4.509, 18.413], [3.447, 4.722, 20.515], [5.952, 4.243, 26.411], [5.801, 5.804, 19.734], [10.318, 8.259, 21.794], [5.414, 7.578, 17.618], [7.862, 10.166, 20.577], [6.781, 2.757, 25.492], [2.943, 9.929, 18.536], [2.447, 1.614, 14.364], [9.152, 8.637, 20.014], [7.417, 10.326, 18.396], [7.991, 6.994, 18.381], [1.6, 1.109, 16.911], [7.92, 2.994, 20.321], [3.128, 9.484, 15.882], [1.889, 10.284, 12.289], [7.423, 0.885, 15.037], [1.48, 2.727, 22.385], [2.691, 6.971, 13.855], [0.768, 9.972, 14.918], [3.764, 4.443, 13.741], [0.672, 8.897, 17.388], [6.723, 1.409, 20.895], [2.734, 5.522, 17.548], [6.38, 7.201, 18.924], [0.396, 6.13, 19.873], [2.053, 9.988, 17.063], [5.543, 0.021, 16.597], [3.832, 1.24, 20.377], [9.57, 1.786, 17.092], [6.591, 9.863, 22.282], [9.851, 2.981, 17.374], [10.232, 6.097, 17.399], [1.217, 0.649, 13.776], [9.26, 10.099, 22.054], [2.743, 5.463, 14.612], [7.544, 8.799, 16.123], [7.205, 10.351, 16.632], [2.092, 4.333, 17.746]]}, "structure_after_r2SCAN": {"cell_angstrom": [10.5, 10.5, 32.0], "elements": "Si Si O O Si O Si O Si Si O O O O O O Si O O Si O O Si O O O O O Si O O O O Si O O Si Si O O Si O Si Si O O Si Si O O O O O O Si O O O O O O O Si O O Si O Si Si O O Si O O O O O O Hf O Hf O O O Hf O O O O O O O Hf O O Hf O O O Hf O Hf Hf Hf Hf O Hf O Hf Hf O Hf O O O O O Hf O O Hf Hf O O Hf Hf O O O O O O O O O Hf Hf O O O Hf O Hf Hf O O O O O O Tc O O O O O O O O O B Tc O Tc O O B O O O Tc O Tc O Tc O", "tags": "01010000111000011101111001001111111001100001110001010110001110011110111022211112211121111122122211112122122121122121211221212111121112221121111211111111111111111111111111111111", "positions_angstrom": [[4.026, 0.804, 6.238], [8.064, 3.69, 12.042], [7.85, 9.579, 5.392], [7.727, 6.606, 10.058], [6.425, 9.243, 6.149], [7.815, 1.216, 8.606], [9.622, 6.257, 6.067], [5.628, 2.714, 8.885], [4.817, 7.883, 10.956], [2.805, 2.531, 10.723], [1.318, 5.464, 11.721], [0.784, 2.546, 5.547], [5.471, 4.987, 5.598], [0.204, 5.222, 5.366], [9.85, 6.064, 7.686], [5.396, 7.707, 9.436], [6.859, 2.011, 9.674], [1.836, 9.926, 9.635], [6.724, 6.075, 7.659], [6.39, 6.445, 9.167], [10.429, 4.366, 9.814], [3.601, 3.856, 10.296], [0.464, 4.132, 11.344], [9.876, 7.841, 5.72], [8.093, 5.905, 5.557], [4.562, 9.441, 11.33], [2.8, 4.302, 5.486], [1.184, 4.244, 7.56], [7.479, 6.736, 11.67], [6.168, 0.9, 10.617], [1.554, 6.302, 9.237], [2.229, 1.979, 9.328], [7.478, 2.605, 13.1], [4.733, 4.035, 9.164], [5.647, 5.169, 9.803], [3.598, 0.368, 7.771], [8.024, 10.09, 8.515], [1.91, 6.656, 10.793], [5.964, 7.283, 11.946], [4.524, 2.376, 6.082], [1.084, 0.961, 5.85], [5.212, 10.276, 5.765], [9.383, 9.387, 5.962], [8.64, 9.456, 11.512], [9.67, 3.779, 12.21], [3.753, 1.47, 11.453], [1.238, 4.073, 5.948], [2.177, 0.593, 8.56], [4.113, 4.438, 7.739], [5.609, 0.68, 13.139], [6.049, 7.687, 5.751], [3.462, 7.005, 11.032], [2.629, 0.649, 5.369], [8.032, 9.468, 10.005], [7.168, 1.046, 13.481], [6.734, 9.429, 7.752], [9.28, 9.691, 7.567], [1.032, 0.646, 7.438], [7.669, 3.107, 10.56], [1.5, 2.897, 11.591], [1.085, 7.968, 11.217], [10.432, 10.447, 5.268], [4.257, 4.004, 6.181], [8.016, 10.49, 12.575], [7.598, 5.242, 12.303], [1.13, 9.544, 11.034], [10.127, 10.041, 11.252], [0.467, 5.274, 8.58], [5.004, 0.47, 11.649], [8.506, 7.936, 12.112], [10.466, 1.487, 13.717], [6.55, 6.152, 6.064], [5.977, 8.916, 25.685], [8.443, 7.496, 24.342], [3.427, 9.039, 25.798], [1.75, 7.657, 19.957], [7.893, 1.913, 18.525], [0.658, 0.367, 23.756], [3.086, 5.821, 20.235], [10.95, 9.067, 25.841], [10.279, 0.493, 25.488], [1.646, 4.301, 14.425], [0.656, 7.361, 23.749], [4.306, 7.444, 20.13], [10.046, 3.83, 25.355], [4.434, 5.762, 21.891], [9.596, 0.57, 19.904], [7.242, 3.168, 20.883], [1.862, 0.335, 20.125], [0.684, 3.937, 23.641], [3.538, 5.697, 25.726], [8.467, 3.644, 24.171], [3.166, 9.205, 20.443], [1.042, 2.156, 25.634], [8.912, 5.522, 25.816], [7.198, 9.101, 24.115], [9.776, 2.256, 21.672], [4.742, 2.182, 22.016], [5.924, 3.958, 23.749], [10.801, 4.188, 21.492], [6.006, 0.44, 23.879], [5.719, 7.346, 21.641], [4.682, 7.379, 25.236], [2.372, 2.152, 24.109], [10.815, 6.945, 18.388], [3.194, 7.406, 23.822], [2.083, 9.102, 24.192], [3.245, 5.731, 18.213], [4.734, 0.193, 25.489], [10.994, 0.507, 21.567], [6.945, 5.678, 22.146], [10.104, 7.172, 25.393], [0.852, 5.582, 25.697], [5.892, 7.468, 23.659], [3.272, 3.944, 23.881], [9.52, 3.613, 19.581], [6.259, 0.883, 26.497], [5.571, 4.118, 21.769], [4.576, 9.156, 21.949], [9.129, 2.102, 26.197], [7.408, 5.471, 24.298], [5.618, 0.379, 21.776], [8.517, 0.012, 24.767], [3.9, 5.054, 16.034], [4.801, 4.08, 25.39], [3.179, 2.096, 20.513], [9.748, 5.793, 21.841], [1.836, 9.119, 22.099], [1.829, 5.659, 21.962], [3.958, 2.157, 25.559], [1.491, 3.116, 19.976], [6.973, 7.691, 19.883], [9.383, 0.144, 16.578], [6.03, 5.909, 25.672], [3.212, 0.288, 23.967], [2.165, 5.606, 24.128], [0.814, 3.834, 18.153], [4.077, 3.927, 20.248], [6.49, 3.435, 26.176], [6.602, 5.088, 18.874], [10.852, 7.455, 21.556], [5.889, 7.162, 17.263], [8.393, 9.387, 20.358], [7.319, 1.95, 25.257], [3.516, 9.161, 18.298], [2.614, 1.502, 14.418], [9.668, 7.83, 19.833], [7.785, 9.596, 18.204], [8.599, 6.713, 17.74], [2.063, 0.572, 17.037], [8.489, 2.229, 20.07], [3.513, 9.176, 15.584], [1.926, 10.271, 12.27], [7.487, 0.84, 15.058], [1.99, 1.969, 22.134], [2.886, 6.703, 13.938], [1.032, 9.813, 14.923], [4.142, 4.352, 13.259], [1.172, 8.318, 17.158], [7.337, 0.678, 20.818], [3.266, 4.777, 17.261], [7.004, 6.659, 18.394], [0.864, 5.417, 19.643], [2.534, 9.458, 16.912], [5.753, -0.003, 16.791], [4.388, 0.452, 20.152], [9.844, 1.283, 16.821], [7.115, 9.045, 22.034], [10.3, 2.425, 17.058], [10.836, 5.433, 17.152], [1.362, 0.568, 13.828], [9.793, 9.304, 21.84], [3.123, 5.096, 14.368], [7.383, 8.676, 15.661], [7.356, 10.098, 16.533], [2.63, 3.583, 17.409]]}, "run_times": ["melt and quench of 2 cells with the learned potential PET-MAD, 64 runs (176 atoms): 3,810 to 7,221 s each on 4 vCPUs (AMD EPYC).", "r²SCAN relaxation, 127 runs (176 atoms): 197 to 989 s each on 16 vCPUs (AMD EPYC, Intel Xeon).", "HSE06 single point, 3 runs (176 atoms): 1,290 to 1,454 s each on 16 vCPUs (AMD EPYC, Intel Xeon)."]}